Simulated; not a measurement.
{"formula": "CuNbS3", "space_group": "Pnma", "property": "Bader charges", "method": {"name": "r²SCAN, with Bader's analysis of the density", "program": "our DFT code", "known_error": "In our tests on over 100 crystals, our DFT code's and VASP's mean charges of an element differed by 0.01 e in the median, and by about 0.3 e at most, in perchlorates, where our DFT code's match a calculation with all the electrons."}, "notes": ["Sites are numbered by element in the order of the structure's list, and are given only where an element's atoms differ by 0.05 e or more.", "A Bader charge is not an oxidation state: in a salt it's usually smaller, and in an alloy it also counts how the atoms share the space.", "Our own script averages the atoms' charges, and gives any maximum of the density on a bond between two like atoms of a non-metal or metalloid to those atoms.", "The remaining notes are on the crystal's structure and ground state.", "r²SCAN puts Cu's and Ag's filled d levels too high, so such a compound's gap is typically 0.6 to 1.1 eV too narrow, and can close."], "structure": {"cell": {"a": 9.542, "b": 3.512, "c": 11.926}, "sites": [["Cu", "4c", 0.2287, 0.25, 0.2132], ["Nb", "4c", 0.3944, 0.25, 0.8657], ["S", "4c", 0.277, 0.25, 0.3988], ["S", "4c", 0.4182, 0.25, 0.0986], ["S", "4c", 0.4157, 0.25, 0.6748]], "relaxed_in": "r²SCAN", "starting_structure": "a calculated one from the Open Quantum Materials Database"}, "values": {"mean_charges_e": {"Cu": 0.53, "Nb": 1.95, "S": -0.82}, "charges_of_unlike_sites_e": {"S1": -0.81, "S2": -0.97, "S3": -0.69}, "mean_basin_volumes_Å3": {"Cu": 12.6, "Nb": 12.1, "S": 25.0}}, "ground_state": {"method": "r²SCAN", "program": "our DFT code", "energy_above_hull_meV_per_atom": 0, "magnetic_order": "none"}, "run_times": {"this_property": ["Our DFT code, r²SCAN single point with Bader charges (20 atoms, 96 k-points): 58 s on 4 vCPUs (AMD EPYC)."]}}